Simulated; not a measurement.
{"formula": "Y2MnGa3", "space_group": "P6_3/mmc", "property": "relaxed structure and formation energy", "method": {"name": "r²SCAN", "program": "dft", "known_error": "On magnetic metals in our tests, it missed measured formation enthalpies by 0.08 eV per atom and volumes by 2% on average. Its competing phases and elements may have used any of our builds. Put on one zero, their energies agreed within 0.13 meV per atom in nine of ten, but about one magnetic run in fifty ended in another state."}, "notes": ["A learned potential took the relaxation's first steps, and DFT finished it. No distortion of lower symmetry was looked for, except any that an order of spins or orbitals brings, so the crystal may be unstable against one.", "The hull is built from a list of measured and predicted phases of these elements, in the same method. Most of those were relaxed by a learned potential and then loosely by DFT, which in a few left the potential's cell as it was.", "In our tests the cohesive energies of 22 transition metals missed by 0.4 eV per atom on average, and a compound carries its elements' errors in proportion.", "The states at the Fermi level are averaged over about 0.1 eV.", "The formation energy is relative to hcp Y (ferromagnetic in r²SCAN, unlike the real metal; the moments lower that metal by about 40 meV per Y atom), antiferromagnetic δ-Mn (lower in r²SCAN than its usual form) and α-Ga.", "Our list of phases has no other structure of this formula, so none was compared.", "r²SCAN can give a metal moments that are too large, or that the real one lacks, and can choose the wrong order."], "values": {"formation_energy_eV_per_atom": -0.582, "energy_above_hull_meV_per_atom": 64, "cohesive_energy_eV_per_atom": 3.91, "band_gap_eV": 0.0, "states_at_fermi_level_per_eV_per_atom": 0.57, "unenhanced_sommerfeld_coefficient_mJ_per_K2_per_mol_of_atoms": 1.33, "density_g_per_cm3": 6.3, "volume_Å3_per_atom": 19.41, "magnetic_order": "ferromagnetic", "kind_of_order_is_decided_in_this_method": true, "net_moment_μB_per_formula_unit": 3.42, "dimensions_of_bonding": 3, "is_polar": false, "nearest_neighbours_Å": {"Mn–Ga": 2.7, "Y–Ga": 3.1}, "neighbours": {"Y": "9 Ga (3 at 3.10 and 6 at 3.24 Å), 3 Mn at 3.27 Å and 4 Y (1 at 3.28 and 3 at 3.39 Å)", "Mn": "6 Ga at 2.70 Å and 6 Y at 3.27 Å [icosahedron]", "Ga": "2 Mn at 2.70 Å, 4 Ga (2 at 2.77 and 2 at 2.83 Å) and 6 Y (2 at 3.10 and 4 at 3.24 Å) [icosahedron]"}, "lowest_mixture_of_other_formulas": [{"formula": "YGa2", "space_group": "P6/mmm", "share_of_atoms": 0.5, "formation_energy_eV_per_atom": -0.773, "structure_is_from": "the Materials Project"}, {"formula": "YMnGa", "space_group": "P-62m", "share_of_atoms": 0.5, "formation_energy_eV_per_atom": -0.518, "structure_is_from": "our own calculations"}], "energy_above_that_mixture_meV_per_atom": 64}, "structure": {"cell": {"a": 5.596, "c": 8.588}, "sites": [["Y", "4f", "1/3", "2/3", 0.0589], ["Mn", "2a", 0, 0, 0], ["Ga", "6h", 0.8315, 0.663, 0.25]], "relaxed_in": "r²SCAN", "before_relaxation": {"source": "a calculated one from the Alexandria database", "space_group": "P6_3/mmc", "cell": {"a": 5.599, "c": 8.56}, "sites": [["Y", "4f", "1/3", "2/3", 0.0543], ["Mn", "2a", 0, 0, 0], ["Ga", "6h", 0.8341, 0.6682, 0.25]]}}, "run_times": {"relaxation_and_ground_state": ["The learned potential PET-OMat, first guess at the structure, which DFT may not use (12 atoms): 9 s on 4 vCPUs (AMD EPYC).", "r²SCAN single point, 5 runs (12 atoms, spin-polarised): from 15 s (48 k-points) to 39 s (288 k-points, light settings) on 4 vCPUs (Intel Xeon), summing to 2.6 min.", "r²SCAN single point, 8 runs (spin-polarised): from 9 s (12 atoms, 600 k-points) to 73 s (24 atoms, 300 k-points) on 16 vCPUs, summing to 3.9 min.", "r²SCAN relaxation, 2 runs (spin-polarised, 5 steps): 18 s (24 atoms, 90 k-points) and 23 s (12 atoms, 245 k-points) on 16 vCPUs.", "r²SCAN single point with band energies (12 atoms, 600 k-points, bands at 95 k-points, spin-polarised): 15 s on 16 vCPUs (AMD EPYC).", "Together these used 88 vCPU-minutes."]}}